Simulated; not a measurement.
{"formula": "BaSrZnAl", "space_group": "R3m", "property": "magnetic ground state among collinear orders", "method": {"name": "r²SCAN+rVV10", "program": "dft", "known_error": "On metals with no moment on V to Ni or in an f shell in our tests, it told rightly whether a magnet has a net moment or is an antiferromagnet in 4 of 7, gave moments to 7 of 18 that have no magnetic order, and made weak magnets' moments several times too large. Its competing phases and elements may have used any of our builds. Put on one zero, their energies agreed within 0.13 meV per atom in nine of ten, but about one magnetic run in fifty ended in another state."}, "notes": ["The moments are spins alone, and a site's is that within a sphere whose radius is about 0.4 of its atom's shortest bond.", "r²SCAN+rVV10 can give a metal moments that are too large, or that the real one lacks, and can choose the wrong order."], "caution": "Some of these results are doubtful; see the notes after them.", "structure": {"cell": {"a": 4.528, "c": 25.295}, "sites": [["Ba", "3a", 0, 0, 0], ["Sr", "3a", 0, 0, 0.1765], ["Zn", "3a", 0, 0, 0.427], ["Al", "3a", 0, 0, 0.7592]], "relaxed_in": "r²SCAN+rVV10", "starting_structure": "a calculated one from the Alexandria database"}, "values": {"magnetic_order": "ferromagnetic", "kind_of_order_is_decided_in_this_method": false, "net_moment_μB_per_formula_unit": 0.81, "magnetisation_T": 0.063, "site_moments_μB": {"Ba": 0.09, "Sr": 0.04, "Al": 0.04}, "spin_polarisation_at_fermi_level_percent": -29, "list_of_orders": [{"order": "parallel spins", "energy_meV_per_magnetic_atom": 0}, {"order": "no moments", "energy_meV_per_magnetic_atom": 53}]}, "ground_state": {"method": "r²SCAN+rVV10", "program": "dft", "energy_above_hull_meV_per_atom": 29}, "notes_on_the_results": {"notes": ["By their coarse meshes of k-points, the list's energies can be several meV off.", "The polarisation is averaged over about 0.1 eV, and is negative since it favours the minority spin.", "The magnetic order is undecided, since no order with opposed spins was tried. The values are for parallel spins.", "This is the lowest state found from two collinear starts. The list's distances and energies, per Ba, are from rougher runs with fewer k-points, on the structure relaxed from parallel spins. With the two compared states relaxed and with the full k-points, the best other state lies 32 meV per Ba higher. Most of the moment lies outside the spheres of the atoms that count as magnetic, so these energies aren't couplings between those atoms' spins."]}}